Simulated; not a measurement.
{"formula": "Mg3ZnO4", "space_group": "Cmmm", "property": "point defect", "of": {"defect": "interstitial Mg"}, "method": {"name": "HSE06 supercell at one k-point, with the atoms held where r²SCAN left them after a search in PBEsol, and corrected for its size", "program": "VASP 6.6.1, with our DFT code for the band gap and the permittivities, and pydefect 0.10.1 for the correction"}, "notes": ["Charges from +2 to 0 were calculated, in a supercell of 96 atoms whose images lie 10.3 Å apart. There, at one mean-value k-point, away from Γ, VASP relaxed six defect structures with PBEsol, and then, with r²SCAN, the best at each charge that the defect held. A relaxation stops, often at its first step in the second functional, once it is predicted to gain under 4 meV more in the first or 8 meV in the second, and that gain is counted. One that runs out of steps may have up to 50 meV left. The size correction (after Kumagai and Oba) uses a static permittivity of 12.0 to 12.8 by axis.", "Only its likeliest places were calculated, so a lower one may have been missed. Only the nearest neighbours are listed, so longer bonds may be left out.", "The remaining notes are on the crystal's structure and ground state.", "The gap in r²SCAN is typically 20 to 30% too narrow, by our tests."], "caution": "Some of these results are doubtful; see the notes after them.", "structure": {"cell": {"a": 5.965, "b": 8.44, "c": 2.987}, "sites": [["Mg", "2a", 0, 0, 0], ["Mg", "4f", 0.25, 0.25, 0.5], ["Zn", "2b", 0.5, 0, 0], ["O", "4h", 0.2452, 0, 0.5], ["O", "4i", 0, 0.2473, 0]], "relaxed_in": "r²SCAN", "starting_structure": "a calculated one from the Alexandria database"}, "values": {"host_band_gap_eV": 5.29, "stable_charges": [2, 1, 0], "further_charges_may_be_stable": true, "transition_levels": [{"charges": "+2/+1", "above_valence_band_eV": 4.61, "below_conduction_band_eV": 0.68}, {"charges": "+1/0", "above_valence_band_eV": null, "below_conduction_band_eV": null}]}, "ground_state": {"method": "r²SCAN", "program": "our DFT code", "energy_above_hull_meV_per_atom": 24, "magnetic_order": "none"}, "notes_on_the_results": {"notes": ["VASP then ran HSE06 on two of the defect's structures and on the perfect cell, with the atoms held. Those are the states that were stable in r²SCAN or might become so, and the hybrid hasn't tested any other charge. The valence-band top is the perfect cell's highest level, moved by r²SCAN's step from its k-point to the true top, and the gap of 5.3 eV is HSE06's by our DFT code.", "As the Fermi level rises through the gap, the defect's charge goes from +2 to +1, then 0. (+2/+1) lies 4.61 eV above the valence-band top and 0.68 eV below the conduction-band bottom. (+1/0) isn't settled: at a charge of 0, a further electron may well be held like the one before it, but this method can't show by how much. It isn't known whether the defect can turn negative.", "Counting from the valence-band top, the study from r²SCAN's energies, in the same gap, has (+2/+1) at 3.84 eV; (+1/0) not settled. That study's energy at a charge of +1 isn't plain r²SCAN's, whose self-interaction tends to spread a carrier. The trapped electron's energy is taken from its orbital, as calculated in the same structure without that carrier. Not all of that study's levels are settled.", "At a charge of +2, it has 4 O at 1.83 to 1.96 Å, and 2 Zn atoms have moved 0.6 to 0.7 Å away from it. At a charge of +1, with one unpaired electron and 38% of the atoms' spin on one Zn, it has 4 O at 1.87 to 2.16 Å and 1 Zn at 2.22 Å, and one Zn atom has moved 0.9 Å away from it.", "With self-interaction taken out, the study in r²SCAN traps an electron 1.45 eV from the conduction-band bottom, at a charge of +1. Methods can differ by half an eV or more on such a carrier, even on one structure.", "HSE06 often makes so wide a gap too narrow, by a few tenths of an eV or, in the widest, by over 2 eV, so levels may lie further from one edge or both than is given, and one just inside the true gap may be missed.", "Another form of this crystal is 1 meV per atom lower, so this one may be unstable to a distortion that this supercell can't hold."], "on_the_method": {"known_error": "This sort of defect wasn't checked systematically, but donors' levels deeper than 0.1 eV were 0.3 eV from measured ones on average, and anion vacancies' 0.5 eV."}}, "run_times": {"this_property": ["Our DFT code, r²SCAN single point (8 atoms, 120 k-points): 3 s on 4 vCPUs (AMD EPYC).", "Our DFT code, HSE06 single point with band energies (8 atoms, 105 k-points, bands at 4 k-points): 17 s on 16 vCPUs (Intel Xeon).", "Our DFT code, r²SCAN single point with band energies (8 atoms, 250 k-points, bands at 4 k-points): 4 s on 4 vCPUs (AMD EPYC).", "Our DFT code, r²SCAN DFPT Γ-point phonons, permittivity and Born charges with their ground state (8 atoms, 120 k-points, further k-points of its own for the field's response): 10 s on 16 vCPUs (AMD EPYC).", "pydefect, finite-size charge corrections, 13 runs: 1 to 7 s each on 4 vCPUs (AMD EPYC), summing to 44 s.", "Its runs, timed or not, include those on the perfect crystal, and the semilocal search for the defect's structures."]}}